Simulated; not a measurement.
{"formula": "In2CrF4", "space_group": "P2/m", "property": "band gap", "method": {"name": "HSE06, without phonons or spin–orbit coupling", "program": "dft", "known_error": "In our tests HSE06 left no gap in two magnets that are measured to have one of about 1 eV or more."}, "notes": ["The calculation keeps the crystal's symmetry, so it could miss a gap that needs orbitals or charges to order, or atoms to pair.", "The remaining notes are on the crystal's structure and ground state.", "r²SCAN+U+rVV10 can choose the wrong magnetic order, or give one to a crystal that really has none."], "caution": "The crystal's structure or ground state is in some doubt; see the notes after the results.", "values": {"band_gap_eV": 0.0, "sizes_of_the_largest_moments_within_atomic_spheres_μB": {"Cr": 3.19}}, "structure": {"cell": {"a": 4.926, "b": 3.127, "c": 7.743, "beta": 106.65}, "sites": [["In", "2m", 0.3109, 0, 0.6232], ["Cr", "1b", 0, 0.5, 0], ["F", "2m", 0.0762, 0, 0.8524], ["F", "2n", 0.443, 0.5, 0.1811]], "relaxed_in": "r²SCAN+U+rVV10 (U = 1 eV on Cr)", "starting_structure": "a calculated one from the Alexandria database"}, "ground_state": {"method": "r²SCAN+U+rVV10", "program": "dft", "energy_above_hull_meV_per_atom": 155, "band_gap_eV": 0.0, "magnetic_order": "antiferromagnetic", "kind_of_order_is_decided_in_this_method": false}, "notes_on_the_results": {"notes": ["The remaining notes are on the crystal's structure and ground state.", "The crystal's strongest bonds, judged by their lengths, formed layers before its relaxation, and now form a three-dimensional network.", "The magnetic order is undecided, since the lowest states are too close to rank with confidence.", "The crystal comes out as a metal with its U, which suits insulators: a U favours moments, and an order of charges or orbitals that would open a gap can be missed."]}, "run_times": {"this_property": ["HSE06 single point with band energies, 2 runs (14 atoms, 72 k-points, bands at 7 k-points, spin-polarised): 39 to 50 s each on 16 vCPUs (AMD EPYC).", "PBEsol+U single point, 2 runs (14 atoms, 12 k-points, spin-polarised): 6 to 8 s each on 4 vCPUs (AMD EPYC).", "PBEsol+U search for the lowest filling of the orbitals (14 atoms, 12 k-points, spin-polarised, light settings): 24 s on 4 vCPUs (AMD EPYC).", "Together these used 26 vCPU-minutes."]}}